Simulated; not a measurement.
{"formula": "MnVF6", "space_group": "P-1", "property": "Bader charges", "method": {"name": "r²SCAN+U (U = 1.7 eV on Mn and 1 eV on V), with Bader's analysis of the density", "program": "our DFT code", "known_error": "In our tests on over 100 crystals, our DFT code's and VASP's mean charges of an element differed by 0.01 e in the median, and by about 0.3 e at most, in perchlorates, where our DFT code's match a calculation with all the electrons."}, "notes": ["A Bader charge is not an oxidation state: in a salt it's usually smaller, and in an alloy it also counts how the atoms share the space.", "Our own script averages the atoms' charges, and gives any maximum of the density on a bond between two like atoms of a non-metal or metalloid to those atoms.", "The remaining notes are on the crystal's structure and ground state.", "In our tests on five chlorides and bromides, the gap in r²SCAN with a U was up to 1.5 eV too narrow. We have tested no fluoride, whose gap may be several eV too narrow.", "r²SCAN+U can choose the wrong magnetic order, or give one to a crystal that really has none.", "With a U, an order of the d orbitals can distort a crystal far more than it really does."], "structure": {"cell": {"a": 5.159, "b": 5.161, "c": 5.42, "alpha": 62.12, "beta": 62.42, "gamma": 60.79}, "sites": [["Mn", "1a", 0, 0, 0], ["V", "1h", 0.5, 0.5, 0.5], ["F", "2i", 0.1514, 0.3765, 0.7371], ["F", "2i", 0.2667, 0.8487, 0.2686], ["F", "2i", 0.3812, 0.7331, 0.731]], "relaxed_in": "r²SCAN+U (U = 1.7 eV on Mn and 1 eV on V)", "starting_structure": "a calculated one from the Open Quantum Materials Database"}, "values": {"mean_charges_e": {"Mn": 1.75, "V": 2.45, "F": -0.7}, "mean_basin_volumes_Å3": {"Mn": 9.6, "V": 6.5, "F": 14.8}}, "ground_state": {"method": "r²SCAN+U", "program": "our DFT code", "energy_above_hull_meV_per_atom": 0, "magnetic_order": "ferromagnetic"}, "notes_on_the_results": {"notes": ["The remaining notes are on the crystal's structure and ground state.", "The crystal's relaxation began in space group R-3 with 8 atoms in the primitive cell, and didn't keep that symmetry."]}, "run_times": {"this_property": ["Our DFT code, r²SCAN+U single point with Bader charges (8 atoms, 7×7×7 k-mesh, spin-polarised): 40 s on 16 vCPUs (AMD EPYC)."]}}